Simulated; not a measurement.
{"material": "amorphous Hf₀.₉Zn₀.₁O₁.₃₈N₀.₃₅ on GaN", "family": "amorphous insulators on GaN and silicon carbide", "design": {"channel": "GaN", "host": "Hf", "guest": "Zn", "share": 0.1, "nitrogen": 0.2}, "what": "one periodic stack of amorphous Hf₀.₉Zn₀.₁O₁.₃₈N₀.₃₅ and GaN(0001), with two interfaces", "formula": "Ga120Hf36Zn4H18N136O61", "method": "Quenched from the melt with the learned potential PET-MAD, and partly relaxed in r²SCAN with the channel's inner planes held. The barriers use this stack's line-up, HSE06 edges for the channel, and dielectric-dependent PBE0 edges for the vibrating glass. The channel is two mirrored halves, whose backs are capped with hydrogen and face each other across a gap.", "check_against_measurements": {"summary": "Barriers for holes were compared with 18 photoemission values from three groups, mostly of simple oxides on GaN. A change of insulator within one group's values was 0.63 eV off, against 1.03 eV for predicting no change, but among the metal oxides alone it was hardly better than predicting no change. Barriers for electrons failed the same check (1.6 eV off, no better than no change), and oxynitrides, the interface's own dipole and the other properties are unchecked.", "properties": {"barrier for holes": {"bar": "missed, with an error in a change of 0.63 eV, where 0.5 was allowed and predicting no change gives 1.03", "least_change_taken_as_resolved": "0.65 eV"}}, "failed": {"barrier for electrons": "an error in a change of 1.63 eV, against a bar of 0.50 and 1.60 for predicting no change"}}, "known_limit": "Against 12 measured cases on GaN and SiC, ten of this method's conduction edges were within about 0.8 eV, as often high as low. MgO's was about 3 eV too low, and that of an oxide of Al and Ti 1.5 eV too high. So a change in the barrier for electrons between insulators was no better than predicting none.", "caveats": ["By our own rule, a cell is partly crystallised if its cations' strongest Bragg peak is over half a perfect crystal's. Glassy ones have 0.15 to 0.4 of it, and some lie between.", "The hybrid's gaps of these glasses can miss those of real films by about 2 eV either way. Silica's is 9.9 eV against a measured 8.9 (Afanas'ev and Stesmans, 2000), and MgO's barriers on GaN are 2.3 eV for holes and 0.1 for electrons, against a measured 1.2 and 2.8 (Supardan and colleagues, 2019)."], "against_photoemission": "This very pair wasn't compared. In the check's HfO₂ on GaN, the barrier for holes is 0.31 eV above the median of 2 series of measurements (whose values span 1.3 eV). Nitrogen moves the valence edge, and this design may miss by another amount.", "quench_ps": 13.8, "partly_crystallised": false, "strongest_bragg_peak_of_the_cations": 0.333, "barriers_ev": {"electrons": 1.378, "holes": 0.176}, "r2scan_gap_at_one_k_point_ev": 1.819, "largest_force_left_ev_angstrom": 0.051, "structure_from_learned_potential": {"lattice_angstrom": [[9.567, 5.524, 0.0], [-9.567, 5.524, 0.0], [0.0, 0.0, 44.431]], "sites_fractional": [["Ga", 0.9915, 0.499, 0.6348], ["Ga", 0.159, 0.832, 0.6311], ["Ga", 0.9959, 0.9986, 0.6298], ["Ga", 0.1586, 0.3277, 0.6309], ["Ga", 0.3269, 0.6617, 0.6307], ["Ga", 0.3276, 0.1608, 0.6316], ["Ga", 0.4915, 0.493, 0.6299], ["Ga", 0.662, 0.8306, 0.63], ["Ga", 0.4958, 0.9982, 0.6314], ["Ga", 0.6621, 0.3288, 0.6317], ["Ga", 0.8275, 0.6652, 0.6304], ["Ga", 0.8284, 0.165, 0.6302], ["N", 0.1596, 0.664, 0.6185], ["N", 0.3285, 0.9961, 0.6171], ["N", 0.1635, 0.1636, 0.6164], ["N", 0.3254, 0.4944, 0.6163], ["N", 0.4935, 0.8309, 0.6171], ["N", 0.4956, 0.3277, 0.6176], ["N", 0.6595, 0.6609, 0.6166], ["N", 0.8287, 0.9986, 0.6165], ["N", 0.6623, 0.1643, 0.6167], ["N", 0.8271, 0.4969, 0.6176], ["N", 0.9934, 0.831, 0.6162], ["N", 0.995, 0.3346, 0.618], ["Ga", 0.1653, 0.666, 0.5737], ["Ga", 0.3329, 0.9996, 0.5731], ["Ga", 0.1668, 0.1665, 0.5727], ["Ga", 0.3322, 0.4992, 0.5726], ["Ga", 0.499, 0.8333, 0.573], ["Ga", 0.4998, 0.3324, 0.5731], ["Ga", 0.666, 0.6658, 0.5727], ["Ga", 0.8329, 0.9999, 0.5726], ["Ga", 0.666, 0.1664, 0.5728], ["Ga", 0.833, 0.4994, 0.5734], ["Ga", 0.9993, 0.833, 0.5726], ["Ga", 0.9997, 0.3344, 0.5735], ["N", 0.0, 0.5, 0.5586], ["N", 0.1667, 0.8333, 0.5586], ["N", 0.0, 0.0, 0.5586], ["N", 0.1667, 0.3333, 0.5586], ["N", 0.3333, 0.6667, 0.5586], ["N", 0.3333, 0.1667, 0.5586], ["N", 0.5, 0.5, 0.5586], ["N", 0.6667, 0.8333, 0.5586], ["N", 0.5, 0.0, 0.5586], ["N", 0.6667, 0.3333, 0.5586], ["N", 0.8333, 0.6667, 0.5586], ["N", 0.8333, 0.1667, 0.5586], ["Ga", 0.0, 0.5, 0.5146], ["Ga", 0.1667, 0.8333, 0.5146], ["Ga", 0.0, 0.0, 0.5146], ["Ga", 0.1667, 0.3333, 0.5146], ["Ga", 0.3333, 0.6667, 0.5146], ["Ga", 0.3333, 0.1667, 0.5146], ["Ga", 0.5, 0.5, 0.5146], ["Ga", 0.6667, 0.8333, 0.5146], ["Ga", 0.5, 0.0, 0.5146], ["Ga", 0.6667, 0.3333, 0.5146], ["Ga", 0.8333, 0.6667, 0.5146], ["Ga", 0.8333, 0.1667, 0.5146], ["N", 0.1667, 0.6667, 0.5002], ["N", 0.3333, 1.0, 0.5002], ["N", 0.1667, 0.1667, 0.5002], ["N", 0.3333, 0.5, 0.5002], ["N", 0.5, 0.8333, 0.5002], ["N", 0.5, 0.3333, 0.5002], ["N", 0.6667, 0.6667, 0.5002], ["N", 0.8333, 1.0, 0.5002], ["N", 0.6667, 0.1667, 0.5002], ["N", 0.8333, 0.5, 0.5002], ["N", 0.0, 0.8333, 0.5002], ["N", 1.0, 0.3333, 0.5002], ["Ga", 0.1667, 0.6667, 0.4561], ["Ga", 0.3333, 1.0, 0.4561], ["Ga", 0.1667, 0.1667, 0.4561], ["Ga", 0.3333, 0.5, 0.4561], ["Ga", 0.5, 0.8333, 0.4561], ["Ga", 0.5, 0.3333, 0.4561], ["Ga", 0.6667, 0.6667, 0.4561], ["Ga", 0.8333, 1.0, 0.4561], ["Ga", 0.6667, 0.1667, 0.4561], ["Ga", 0.8333, 0.5, 0.4561], ["Ga", 0.0, 0.8333, 0.4561], ["Ga", 1.0, 0.3333, 0.4561], ["N", 0.0, 0.5, 0.4417], ["N", 0.1667, 0.8333, 0.4417], ["N", 0.0, 0.0, 0.4417], ["N", 0.1667, 0.3333, 0.4417], ["N", 0.3333, 0.6667, 0.4417], ["N", 0.3333, 0.1667, 0.4417], ["N", 0.5, 0.5, 0.4417], ["N", 0.6667, 0.8333, 0.4417], ["N", 0.5, 0.0, 0.4417], ["N", 0.6667, 0.3333, 0.4417], ["N", 0.8333, 0.6667, 0.4417], ["N", 0.8333, 0.1667, 0.4417], ["Ga", 0.0, 0.5, 0.3977], ["Ga", 0.1667, 0.8333, 0.3977], ["Ga", 0.0, 0.0, 0.3977], ["Ga", 0.1667, 0.3333, 0.3977], ["Ga", 0.3333, 0.6667, 0.3977], ["Ga", 0.3333, 0.1667, 0.3977], ["Ga", 0.5, 0.5, 0.3977], ["Ga", 0.6667, 0.8333, 0.3977], ["Ga", 0.5, 0.0, 0.3977], ["Ga", 0.6667, 0.3333, 0.3977], ["Ga", 0.8333, 0.6667, 0.3977], ["Ga", 0.8333, 0.1667, 0.3977], ["N", 0.1667, 0.6667, 0.3833], ["N", 0.3333, 1.0, 0.3833], ["N", 0.1667, 0.1667, 0.3833], ["N", 0.3333, 0.5, 0.3833], ["N", 0.5, 0.8333, 0.3833], ["N", 0.5, 0.3333, 0.3833], ["N", 0.6667, 0.6667, 0.3833], ["N", 0.8333, 1.0, 0.3833], ["N", 0.6667, 0.1667, 0.3833], ["N", 0.8333, 0.5, 0.3833], ["N", 0.0, 0.8333, 0.3833], ["N", 1.0, 0.3333, 0.3833], ["H", 0.3333, 1.0, 0.3603], ["H", 0.1667, 0.1667, 0.3603], ["H", 0.3333, 0.5, 0.3603], ["H", 0.5, 0.8333, 0.3603], ["H", 0.6667, 0.6667, 0.3603], ["H", 0.6667, 0.1667, 0.3603], ["H", 0.8333, 0.5, 0.3603], ["H", 0.0, 0.8333, 0.3603], ["H", 1.0, 0.3333, 0.3603], ["Ga", 0.0023, 0.5026, 0.0035], ["Ga", 0.1773, 0.8362, 0.9966], ["Ga", 0.013, 0.009, 0.9999], ["Ga", 0.1785, 0.3404, 0.0041], ["Ga", 0.3406, 0.6727, 0.0006], ["Ga", 0.3466, 0.1743, 0.0007], ["Ga", 0.5091, 0.5077, 0.999], ["Ga", 0.6747, 0.8385, 0.0009], ["Ga", 0.5121, 0.0086, 0.0034], ["Ga", 0.6777, 0.3435, 0.9979], ["Ga", 0.8445, 0.673, 0.998], ["Ga", 0.8437, 0.1731, 0.0026], ["N", 0.1723, 0.6707, 0.0141], ["N", 0.3397, 0.0036, 0.014], ["N", 0.1787, 0.1723, 0.0153], ["N", 0.3443, 0.5087, 0.0152], ["N", 0.5079, 0.8384, 0.0154], ["N", 0.5108, 0.342, 0.0137], ["N", 0.678, 0.6733, 0.0134], ["N", 0.8429, 0.004, 0.0144], ["N", 0.6791, 0.1795, 0.0151], ["N", 0.837, 0.5071, 0.0151], ["N", 0.011, 0.8392, 0.013], ["N", 0.0093, 0.3379, 0.0163], ["Ga", 0.1679, 0.6683, 0.0584], ["Ga", 0.3328, 0.9998, 0.0582], ["Ga", 0.168, 0.1665, 0.059], ["Ga", 0.3357, 0.5019, 0.0589], ["Ga", 0.501, 0.8335, 0.059], ["Ga", 0.5019, 0.3349, 0.058], ["Ga", 0.6687, 0.6673, 0.0579], ["Ga", 0.8347, 0.9999, 0.0586], ["Ga", 0.6686, 0.1697, 0.0589], ["Ga", 0.8325, 0.5008, 0.0586], ["Ga", 0.0014, 0.8334, 0.0574], ["Ga", 0.001, 0.3338, 0.0597], ["N", 0.0, 0.5, 0.0729], ["N", 0.1667, 0.8333, 0.0729], ["N", 0.0, 0.0, 0.0729], ["N", 0.1667, 0.3333, 0.0729], ["N", 0.3333, 0.6667, 0.0729], ["N", 0.3333, 0.1667, 0.0729], ["N", 0.5, 0.5, 0.0729], ["N", 0.6667, 0.8333, 0.0729], ["N", 0.5, 0.0, 0.0729], ["N", 0.6667, 0.3333, 0.0729], ["N", 0.8333, 0.6667, 0.0729], ["N", 0.8333, 0.1667, 0.0729], ["Ga", 0.0, 0.5, 0.1169], ["Ga", 0.1667, 0.8333, 0.1169], ["Ga", 0.0, 0.0, 0.1169], ["Ga", 0.1667, 0.3333, 0.1169], ["Ga", 0.3333, 0.6667, 0.1169], ["Ga", 0.3333, 0.1667, 0.1169], ["Ga", 0.5, 0.5, 0.1169], ["Ga", 0.6667, 0.8333, 0.1169], ["Ga", 0.5, 0.0, 0.1169], ["Ga", 0.6667, 0.3333, 0.1169], ["Ga", 0.8333, 0.6667, 0.1169], ["Ga", 0.8333, 0.1667, 0.1169], ["N", 0.1667, 0.6667, 0.1313], ["N", 0.3333, 1.0, 0.1313], ["N", 0.1667, 0.1667, 0.1313], ["N", 0.3333, 0.5, 0.1313], ["N", 0.5, 0.8333, 0.1313], ["N", 0.5, 0.3333, 0.1313], ["N", 0.6667, 0.6667, 0.1313], ["N", 0.8333, 1.0, 0.1313], ["N", 0.6667, 0.1667, 0.1313], ["N", 0.8333, 0.5, 0.1313], ["N", 0.0, 0.8333, 0.1313], ["N", 1.0, 0.3333, 0.1313], ["Ga", 0.1667, 0.6667, 0.1754], ["Ga", 0.3333, 1.0, 0.1754], ["Ga", 0.1667, 0.1667, 0.1754], ["Ga", 0.3333, 0.5, 0.1754], ["Ga", 0.5, 0.8333, 0.1754], ["Ga", 0.5, 0.3333, 0.1754], ["Ga", 0.6667, 0.6667, 0.1754], ["Ga", 0.8333, 1.0, 0.1754], ["Ga", 0.6667, 0.1667, 0.1754], ["Ga", 0.8333, 0.5, 0.1754], ["Ga", 0.0, 0.8333, 0.1754], ["Ga", 1.0, 0.3333, 0.1754], ["N", 0.0, 0.5, 0.1898], ["N", 0.1667, 0.8333, 0.1898], ["N", 0.0, 0.0, 0.1898], ["N", 0.1667, 0.3333, 0.1898], ["N", 0.3333, 0.6667, 0.1898], ["N", 0.3333, 0.1667, 0.1898], ["N", 0.5, 0.5, 0.1898], ["N", 0.6667, 0.8333, 0.1898], ["N", 0.5, 0.0, 0.1898], ["N", 0.6667, 0.3333, 0.1898], ["N", 0.8333, 0.6667, 0.1898], ["N", 0.8333, 0.1667, 0.1898], ["Ga", 0.0, 0.5, 0.2338], ["Ga", 0.1667, 0.8333, 0.2338], ["Ga", 0.0, 0.0, 0.2338], ["Ga", 0.1667, 0.3333, 0.2338], ["Ga", 0.3333, 0.6667, 0.2338], ["Ga", 0.3333, 0.1667, 0.2338], ["Ga", 0.5, 0.5, 0.2338], ["Ga", 0.6667, 0.8333, 0.2338], ["Ga", 0.5, 0.0, 0.2338], ["Ga", 0.6667, 0.3333, 0.2338], ["Ga", 0.8333, 0.6667, 0.2338], ["Ga", 0.8333, 0.1667, 0.2338], ["N", 0.1667, 0.6667, 0.2482], ["N", 0.3333, 1.0, 0.2482], ["N", 0.1667, 0.1667, 0.2482], ["N", 0.3333, 0.5, 0.2482], ["N", 0.5, 0.8333, 0.2482], ["N", 0.5, 0.3333, 0.2482], ["N", 0.6667, 0.6667, 0.2482], ["N", 0.8333, 1.0, 0.2482], ["N", 0.6667, 0.1667, 0.2482], ["N", 0.8333, 0.5, 0.2482], ["N", 0.0, 0.8333, 0.2482], ["N", 1.0, 0.3333, 0.2482], ["H", 0.3333, 1.0, 0.2712], ["H", 0.1667, 0.1667, 0.2712], ["H", 0.3333, 0.5, 0.2712], ["H", 0.5, 0.8333, 0.2712], ["H", 0.6667, 0.6667, 0.2712], ["H", 0.6667, 0.1667, 0.2712], ["H", 0.8333, 0.5, 0.2712], ["H", 0.0, 0.8333, 0.2712], ["H", 1.0, 0.3333, 0.2712], ["O", 0.6432, 0.705, 0.8979], ["Hf", 0.6046, 0.551, 0.8674], ["Zn", 0.365, 0.0088, 0.943], ["O", 0.6756, 0.325, 0.6745], ["Hf", 0.5445, 0.3017, 0.9218], ["O", 0.9582, 0.4567, 0.9639], ["O", 0.512, 0.5294, 0.9581], ["Hf", 0.124, 0.0668, 0.8681], ["O", 0.9392, 0.6636, 0.7259], ["O", 0.9761, 0.0082, 0.7834], ["O", 0.2359, 0.6563, 0.8288], ["O", 0.373, 0.4853, 0.7264], ["Hf", 0.7732, 0.8819, 0.8696], ["N", 0.1963, 0.8384, 0.9528], ["Hf", 0.227, 0.2224, 0.9321], ["N", 0.5764, 0.7697, 0.7344], ["O", 0.5814, 0.8824, 0.7875], ["Hf", 0.387, 0.3823, 0.8147], ["O", 0.3367, 0.5875, 0.9051], ["O", 0.6469, 0.5397, 0.7203], ["O", 0.9979, 0.6903, 0.9064], ["O", 0.0512, 0.0261, 0.9585], ["Hf", 0.2029, 0.4178, 0.7556], ["Hf", 0.6782, 0.0162, 0.938], ["O", 0.8203, 0.1088, 0.7894], ["N", 0.0429, 0.7042, 0.7956], ["Zn", 0.1588, 0.5911, 0.6975], ["Hf", 0.1219, 0.7113, 0.749], ["O", 0.4597, 0.4741, 0.6719], ["O", 0.7446, 0.3351, 0.7318], ["N", 0.6974, 0.4389, 0.8919], ["Hf", 0.032, 0.8605, 0.9341], ["O", 0.5795, 0.1468, 0.853], ["O", 0.3044, 0.0654, 0.7857], ["O", 0.4016, 0.3476, 0.9073], ["O", 0.8992, 0.9438, 0.7252], ["Hf", 0.8256, 0.2909, 0.7691], ["O", 0.9325, 0.5302, 0.8541], ["O", 0.8262, 0.4188, 0.8016], ["O", 0.3064, 0.798, 0.7768], ["O", 0.3515, 0.2076, 0.7312], ["Hf", 0.8728, 0.501, 0.9263], ["N", 0.9447, 0.0639, 0.8498], ["O", 0.1967, 0.0493, 0.9095], ["O", 0.8802, 0.681, 0.9561], ["N", 0.1463, 0.9283, 0.7312], ["O", 0.9834, 0.9949, 0.6719], ["Hf", 0.0229, 0.1903, 0.8107], ["Hf", 0.9677, 0.7328, 0.8639], ["O", 0.8371, 0.6713, 0.6726], ["Hf", 0.4784, 0.1977, 0.763], ["O", 0.6246, 0.1759, 0.7871], ["N", 0.6007, 0.8798, 0.8496], ["Hf", 0.0201, 0.3371, 0.9388], ["Hf", 0.3043, 0.3076, 0.6969], ["O", 0.7782, 0.0351, 0.898], ["O", 0.9448, 0.8808, 0.8925], ["O", 0.5405, 0.0393, 0.9628], ["Hf", 0.9847, 0.8412, 0.6997], ["Hf", 0.3157, 0.9827, 0.7018], ["O", 0.3747, 0.1921, 0.9581], ["Hf", 0.1479, 0.0931, 0.7563], ["Hf", 0.7943, 0.5058, 0.7005], ["N", 0.0937, 0.2531, 0.904], ["Hf", 0.4558, 0.864, 0.7457], ["N", 0.0988, 0.5176, 0.7407], ["Hf", 0.7731, 0.9264, 0.7614], ["Hf", 0.5043, 0.6694, 0.9325], ["O", 0.395, 0.5604, 0.7851], ["Hf", 0.6662, 0.1609, 0.7], ["Hf", 0.6451, 0.049, 0.8197], ["O", 0.5679, 0.3938, 0.8359], ["O", 0.323, 0.1571, 0.6738], ["Zn", 0.2601, 0.4585, 0.8715], ["N", 0.7831, 0.7047, 0.8454], ["N", 0.1273, 0.9088, 0.8455], ["O", 0.7942, 0.1151, 0.7307], ["O", 0.2791, 0.8249, 0.8858], ["N", 0.4994, 0.0623, 0.7319], ["N", 0.4339, 0.5486, 0.8445], ["Hf", 0.5665, 0.5847, 0.7551], ["O", 0.0794, 0.522, 0.9163], ["O", 0.8185, 0.23, 0.8393], ["Hf", 0.7202, 0.353, 0.8478], ["O", 0.0255, 0.3622, 0.7886], ["O", 0.0866, 0.3714, 0.8461], ["O", 0.1373, 0.2877, 0.6723], ["O", 0.8194, 0.1584, 0.6727], ["O", 0.8557, 0.1648, 0.9604], ["O", 0.5049, 0.8637, 0.9146], ["Hf", 0.4349, 0.7197, 0.8201], ["Hf", 0.9302, 0.2217, 0.8758], ["N", 0.1203, 0.233, 0.7285], ["O", 0.6448, 0.8074, 0.6705], ["O", 0.4991, 0.1098, 0.9091], ["O", 0.1476, 0.8589, 0.6723], ["O", 0.2543, 0.234, 0.8446], ["N", 0.293, 0.7897, 0.7168], ["O", 0.3519, 0.683, 0.9592], ["O", 0.1774, 0.3352, 0.9622], ["O", 0.6889, 0.3747, 0.9551], ["O", 0.7403, 0.7346, 0.7769], ["Hf", 0.4744, 0.9566, 0.877], ["O", 0.4183, 0.9211, 0.8286], ["Hf", 0.2472, 0.7067, 0.9219], ["Hf", 0.9536, 0.1264, 0.6995], ["Hf", 0.4977, 0.6604, 0.6929], ["O", 0.6653, 0.8493, 0.9583], ["O", 0.5148, 0.3934, 0.7772], ["O", 0.3243, 0.6353, 0.6724], ["Zn", 0.8716, 0.7141, 0.8017], ["Hf", 0.0368, 0.5181, 0.8186], ["N", 0.2082, 0.2702, 0.787], ["Hf", 0.2342, 0.8819, 0.8111], ["O", 0.9779, 0.5107, 0.6764], ["O", 0.8538, 0.3048, 0.9086], ["O", 0.5006, 0.0248, 0.6731]]}, "structure_after_r2scan": {"lattice_angstrom": [[9.567, 5.524, 0.0], [-9.567, 5.524, 0.0], [0.0, 0.0, 44.431]], "sites_fractional": [["Ga", 0.9907, 0.4989, 0.6349], ["Ga", 0.1583, 0.8324, 0.6318], ["Ga", 0.9957, 0.9988, 0.6301], ["Ga", 0.1583, 0.3277, 0.6309], ["Ga", 0.3278, 0.6614, 0.6316], ["Ga", 0.327, 0.1606, 0.6313], ["Ga", 0.4906, 0.4917, 0.6297], ["Ga", 0.6621, 0.8302, 0.6299], ["Ga", 0.495, 0.9982, 0.6316], ["Ga", 0.662, 0.3288, 0.6315], ["Ga", 0.8268, 0.6646, 0.6304], ["Ga", 0.8273, 0.1644, 0.6303], ["N", 0.1604, 0.6645, 0.6189], ["N", 0.3276, 0.9955, 0.617], ["N", 0.1628, 0.1636, 0.6162], ["N", 0.3249, 0.4942, 0.6162], ["N", 0.4935, 0.8309, 0.6172], ["N", 0.4955, 0.3271, 0.6171], ["N", 0.6588, 0.6601, 0.6163], ["N", 0.8286, 0.9986, 0.6164], ["N", 0.6616, 0.1639, 0.6166], ["N", 0.8271, 0.497, 0.6174], ["N", 0.9929, 0.831, 0.6163], ["N", 0.9941, 0.3342, 0.6179], ["Ga", 0.1655, 0.6661, 0.5741], ["Ga", 0.3327, 0.9994, 0.5732], ["Ga", 0.1666, 0.1665, 0.5728], ["Ga", 0.332, 0.4993, 0.5728], ["Ga", 0.4988, 0.8332, 0.5733], ["Ga", 0.4998, 0.3323, 0.5731], ["Ga", 0.666, 0.6657, 0.5727], ["Ga", 0.833, 0.0, 0.5727], ["Ga", 0.6659, 0.1664, 0.5729], ["Ga", 0.833, 0.4995, 0.5735], ["Ga", 0.9994, 0.8331, 0.5728], ["Ga", 0.9996, 0.3344, 0.5736], ["N", 0.0, 0.5, 0.5586], ["N", 0.1667, 0.8333, 0.5586], ["N", 0.0, 0.0, 0.5586], ["N", 0.1667, 0.3333, 0.5586], ["N", 0.3333, 0.6667, 0.5586], ["N", 0.3333, 0.1667, 0.5586], ["N", 0.5, 0.5, 0.5586], ["N", 0.6667, 0.8333, 0.5586], ["N", 0.5, 0.0, 0.5586], ["N", 0.6667, 0.3333, 0.5586], ["N", 0.8333, 0.6667, 0.5586], ["N", 0.8333, 0.1667, 0.5586], ["Ga", 0.0, 0.5, 0.5146], ["Ga", 0.1667, 0.8333, 0.5146], ["Ga", 0.0, 0.0, 0.5146], ["Ga", 0.1667, 0.3333, 0.5146], ["Ga", 0.3333, 0.6667, 0.5146], ["Ga", 0.3333, 0.1667, 0.5146], ["Ga", 0.5, 0.5, 0.5146], ["Ga", 0.6667, 0.8333, 0.5146], ["Ga", 0.5, 0.0, 0.5146], ["Ga", 0.6667, 0.3333, 0.5146], ["Ga", 0.8333, 0.6667, 0.5146], ["Ga", 0.8333, 0.1667, 0.5146], ["N", 0.1667, 0.6667, 0.5002], ["N", 0.3333, 1.0, 0.5002], ["N", 0.1667, 0.1667, 0.5002], ["N", 0.3333, 0.5, 0.5002], ["N", 0.5, 0.8333, 0.5002], ["N", 0.5, 0.3333, 0.5002], ["N", 0.6667, 0.6667, 0.5002], ["N", 0.8333, 1.0, 0.5002], ["N", 0.6667, 0.1667, 0.5002], ["N", 0.8333, 0.5, 0.5002], ["N", 0.0, 0.8333, 0.5002], ["N", 1.0, 0.3333, 0.5002], ["Ga", 0.1667, 0.6667, 0.4561], ["Ga", 0.3333, 1.0, 0.4561], ["Ga", 0.1667, 0.1667, 0.4561], ["Ga", 0.3333, 0.5, 0.4561], ["Ga", 0.5, 0.8333, 0.4561], ["Ga", 0.5, 0.3333, 0.4561], ["Ga", 0.6667, 0.6667, 0.4561], ["Ga", 0.8333, 1.0, 0.4561], ["Ga", 0.6667, 0.1667, 0.4561], ["Ga", 0.8333, 0.5, 0.4561], ["Ga", 0.0, 0.8333, 0.4561], ["Ga", 1.0, 0.3333, 0.4561], ["N", 0.0, 0.5, 0.4417], ["N", 0.1667, 0.8333, 0.4417], ["N", 0.0, 0.0, 0.4417], ["N", 0.1667, 0.3333, 0.4417], ["N", 0.3333, 0.6667, 0.4417], ["N", 0.3333, 0.1667, 0.4417], ["N", 0.5, 0.5, 0.4417], ["N", 0.6667, 0.8333, 0.4417], ["N", 0.5, 0.0, 0.4417], ["N", 0.6667, 0.3333, 0.4417], ["N", 0.8333, 0.6667, 0.4417], ["N", 0.8333, 0.1667, 0.4417], ["Ga", 0.0, 0.5, 0.3977], ["Ga", 0.1667, 0.8333, 0.3977], ["Ga", 0.0, 0.0, 0.3977], ["Ga", 0.1667, 0.3333, 0.3977], ["Ga", 0.3333, 0.6667, 0.3977], ["Ga", 0.3333, 0.1667, 0.3977], ["Ga", 0.5, 0.5, 0.3977], ["Ga", 0.6667, 0.8333, 0.3977], ["Ga", 0.5, 0.0, 0.3977], ["Ga", 0.6667, 0.3333, 0.3977], ["Ga", 0.8333, 0.6667, 0.3977], ["Ga", 0.8333, 0.1667, 0.3977], ["N", 0.1667, 0.6667, 0.3833], ["N", 0.3333, 1.0, 0.3833], ["N", 0.1667, 0.1667, 0.3833], ["N", 0.3333, 0.5, 0.3833], ["N", 0.5, 0.8333, 0.3833], ["N", 0.5, 0.3333, 0.3833], ["N", 0.6667, 0.6667, 0.3833], ["N", 0.8333, 1.0, 0.3833], ["N", 0.6667, 0.1667, 0.3833], ["N", 0.8333, 0.5, 0.3833], ["N", 0.0, 0.8333, 0.3833], ["N", 1.0, 0.3333, 0.3833], ["H", 0.3333, 1.0, 0.3603], ["H", 0.1667, 0.1667, 0.3603], ["H", 0.3333, 0.5, 0.3603], ["H", 0.5, 0.8333, 0.3603], ["H", 0.6667, 0.6667, 0.3603], ["H", 0.6667, 0.1667, 0.3603], ["H", 0.8333, 0.5, 0.3603], ["H", 0.0, 0.8333, 0.3603], ["H", 1.0, 0.3333, 0.3603], ["Ga", 0.9982, 0.4986, 0.003], ["Ga", 0.1736, 0.8332, 0.9962], ["Ga", 0.0095, 0.0055, 0.9997], ["Ga", 0.1754, 0.3375, 0.0036], ["Ga", 0.3376, 0.6699, 0.0005], ["Ga", 0.3435, 0.1718, 0.0003], ["Ga", 0.5059, 0.5045, 0.9988], ["Ga", 0.6711, 0.8357, 0.0004], ["Ga", 0.5085, 0.0061, 0.0032], ["Ga", 0.6753, 0.3416, 0.9975], ["Ga", 0.8414, 0.6704, 0.9981], ["Ga", 0.8397, 0.1695, 0.002], ["N", 0.1688, 0.6673, 0.0139], ["N", 0.3366, 0.0012, 0.014], ["N", 0.1758, 0.1697, 0.0151], ["N", 0.3412, 0.5057, 0.0151], ["N", 0.5052, 0.8362, 0.0153], ["N", 0.5083, 0.3392, 0.0137], ["N", 0.6746, 0.6709, 0.0133], ["N", 0.8396, 0.0009, 0.0144], ["N", 0.6764, 0.1773, 0.0149], ["N", 0.8342, 0.5049, 0.0152], ["N", 0.0083, 0.8367, 0.0132], ["N", 0.0062, 0.3343, 0.0161], ["Ga", 0.1673, 0.6678, 0.0581], ["Ga", 0.3323, 0.9995, 0.0581], ["Ga", 0.1677, 0.1663, 0.0587], ["Ga", 0.3352, 0.5014, 0.0587], ["Ga", 0.5007, 0.8333, 0.0588], ["Ga", 0.5016, 0.3345, 0.0578], ["Ga", 0.6683, 0.6671, 0.0577], ["Ga", 0.8342, 0.9996, 0.0584], ["Ga", 0.6684, 0.1695, 0.0586], ["Ga", 0.8321, 0.5006, 0.0585], ["Ga", 0.0012, 0.8332, 0.0573], ["Ga", 0.0006, 0.3334, 0.0594], ["N", 0.0, 0.5, 0.0729], ["N", 0.1667, 0.8333, 0.0729], ["N", 0.0, 0.0, 0.0729], ["N", 0.1667, 0.3333, 0.0729], ["N", 0.3333, 0.6667, 0.0729], ["N", 0.3333, 0.1667, 0.0729], ["N", 0.5, 0.5, 0.0729], ["N", 0.6667, 0.8333, 0.0729], ["N", 0.5, 0.0, 0.0729], ["N", 0.6667, 0.3333, 0.0729], ["N", 0.8333, 0.6667, 0.0729], ["N", 0.8333, 0.1667, 0.0729], ["Ga", 0.0, 0.5, 0.1169], ["Ga", 0.1667, 0.8333, 0.1169], ["Ga", 0.0, 0.0, 0.1169], ["Ga", 0.1667, 0.3333, 0.1169], ["Ga", 0.3333, 0.6667, 0.1169], ["Ga", 0.3333, 0.1667, 0.1169], ["Ga", 0.5, 0.5, 0.1169], ["Ga", 0.6667, 0.8333, 0.1169], ["Ga", 0.5, 0.0, 0.1169], ["Ga", 0.6667, 0.3333, 0.1169], ["Ga", 0.8333, 0.6667, 0.1169], ["Ga", 0.8333, 0.1667, 0.1169], ["N", 0.1667, 0.6667, 0.1313], ["N", 0.3333, 1.0, 0.1313], ["N", 0.1667, 0.1667, 0.1313], ["N", 0.3333, 0.5, 0.1313], ["N", 0.5, 0.8333, 0.1313], ["N", 0.5, 0.3333, 0.1313], ["N", 0.6667, 0.6667, 0.1313], ["N", 0.8333, 1.0, 0.1313], ["N", 0.6667, 0.1667, 0.1313], ["N", 0.8333, 0.5, 0.1313], ["N", 0.0, 0.8333, 0.1313], ["N", 1.0, 0.3333, 0.1313], ["Ga", 0.1667, 0.6667, 0.1754], ["Ga", 0.3333, 1.0, 0.1754], ["Ga", 0.1667, 0.1667, 0.1754], ["Ga", 0.3333, 0.5, 0.1754], ["Ga", 0.5, 0.8333, 0.1754], ["Ga", 0.5, 0.3333, 0.1754], ["Ga", 0.6667, 0.6667, 0.1754], ["Ga", 0.8333, 1.0, 0.1754], ["Ga", 0.6667, 0.1667, 0.1754], ["Ga", 0.8333, 0.5, 0.1754], ["Ga", 0.0, 0.8333, 0.1754], ["Ga", 1.0, 0.3333, 0.1754], ["N", 0.0, 0.5, 0.1898], ["N", 0.1667, 0.8333, 0.1898], ["N", 0.0, 0.0, 0.1898], ["N", 0.1667, 0.3333, 0.1898], ["N", 0.3333, 0.6667, 0.1898], ["N", 0.3333, 0.1667, 0.1898], ["N", 0.5, 0.5, 0.1898], ["N", 0.6667, 0.8333, 0.1898], ["N", 0.5, 0.0, 0.1898], ["N", 0.6667, 0.3333, 0.1898], ["N", 0.8333, 0.6667, 0.1898], ["N", 0.8333, 0.1667, 0.1898], ["Ga", 0.0, 0.5, 0.2338], ["Ga", 0.1667, 0.8333, 0.2338], ["Ga", 0.0, 0.0, 0.2338], ["Ga", 0.1667, 0.3333, 0.2338], ["Ga", 0.3333, 0.6667, 0.2338], ["Ga", 0.3333, 0.1667, 0.2338], ["Ga", 0.5, 0.5, 0.2338], ["Ga", 0.6667, 0.8333, 0.2338], ["Ga", 0.5, 0.0, 0.2338], ["Ga", 0.6667, 0.3333, 0.2338], ["Ga", 0.8333, 0.6667, 0.2338], ["Ga", 0.8333, 0.1667, 0.2338], ["N", 0.1667, 0.6667, 0.2482], ["N", 0.3333, 1.0, 0.2482], ["N", 0.1667, 0.1667, 0.2482], ["N", 0.3333, 0.5, 0.2482], ["N", 0.5, 0.8333, 0.2482], ["N", 0.5, 0.3333, 0.2482], ["N", 0.6667, 0.6667, 0.2482], ["N", 0.8333, 1.0, 0.2482], ["N", 0.6667, 0.1667, 0.2482], ["N", 0.8333, 0.5, 0.2482], ["N", 0.0, 0.8333, 0.2482], ["N", 1.0, 0.3333, 0.2482], ["H", 0.3333, 1.0, 0.2712], ["H", 0.1667, 0.1667, 0.2712], ["H", 0.3333, 0.5, 0.2712], ["H", 0.5, 0.8333, 0.2712], ["H", 0.6667, 0.6667, 0.2712], ["H", 0.6667, 0.1667, 0.2712], ["H", 0.8333, 0.5, 0.2712], ["H", 0.0, 0.8333, 0.2712], ["H", 1.0, 0.3333, 0.2712], ["O", 0.6334, 0.6952, 0.8976], ["Hf", 0.5963, 0.542, 0.8673], ["Zn", 0.3571, 0.0039, 0.9425], ["O", 0.6749, 0.3261, 0.674], ["Hf", 0.5364, 0.2939, 0.9214], ["O", 0.9412, 0.4407, 0.9645], ["O", 0.5048, 0.5231, 0.9581], ["Hf", 0.1124, 0.0583, 0.8678], ["O", 0.9313, 0.6616, 0.726], ["O", 0.9733, 0.0059, 0.7829], ["O", 0.2272, 0.6408, 0.8282], ["O", 0.3689, 0.4814, 0.7262], ["Hf", 0.7621, 0.8732, 0.8689], ["N", 0.1889, 0.832, 0.9525], ["Hf", 0.2188, 0.2156, 0.9315], ["N", 0.5719, 0.7678, 0.7343], ["O", 0.5737, 0.8777, 0.7871], ["Hf", 0.3793, 0.3744, 0.8146], ["O", 0.3274, 0.5782, 0.9052], ["O", 0.6395, 0.5475, 0.7182], ["O", 0.9865, 0.6818, 0.9061], ["O", 0.0427, 0.0167, 0.9585], ["Hf", 0.1973, 0.4157, 0.7553], ["Hf", 0.6677, 0.009, 0.9374], ["O", 0.8139, 0.1027, 0.7894], ["N", 0.0371, 0.6986, 0.796], ["Zn", 0.1589, 0.5925, 0.6973], ["Hf", 0.1137, 0.7065, 0.7488], ["O", 0.4568, 0.4676, 0.6711], ["O", 0.7256, 0.3321, 0.7326], ["N", 0.6894, 0.4304, 0.8915], ["Hf", 0.0232, 0.8538, 0.9334], ["O", 0.5708, 0.1383, 0.8525], ["O", 0.3043, 0.0686, 0.7852], ["O", 0.3938, 0.3393, 0.9069], ["O", 0.8894, 0.9434, 0.7246], ["Hf", 0.8204, 0.2851, 0.7682], ["O", 0.9234, 0.5222, 0.8537], ["O", 0.818, 0.413, 0.8008], ["O", 0.2977, 0.7928, 0.7768], ["O", 0.349, 0.1982, 0.7295], ["Hf", 0.8647, 0.4946, 0.9265], ["N", 0.9327, 0.0548, 0.8494], ["O", 0.1881, 0.0419, 0.9092], ["O", 0.875, 0.6766, 0.9565], ["N", 0.1379, 0.9253, 0.7312], ["O", 0.9808, 0.996, 0.6718], ["Hf", 0.019, 0.1874, 0.8109], ["Hf", 0.9602, 0.725, 0.8635], ["O", 0.8331, 0.6692, 0.6721], ["Hf", 0.4811, 0.1996, 0.762], ["O", 0.6179, 0.1696, 0.7869], ["N", 0.5907, 0.8721, 0.8492], ["Hf", 0.0102, 0.3277, 0.9386], ["Hf", 0.3008, 0.3057, 0.6968], ["O", 0.7659, 0.0252, 0.8976], ["O", 0.9364, 0.8731, 0.8919], ["O", 0.5323, 0.0335, 0.9627], ["Hf", 0.9778, 0.8403, 0.6999], ["Hf", 0.3106, 0.9873, 0.7026], ["O", 0.3663, 0.1855, 0.958], ["Hf", 0.1463, 0.0924, 0.7567], ["Hf", 0.7879, 0.5057, 0.7008], ["N", 0.0808, 0.241, 0.9042], ["Hf", 0.4465, 0.8585, 0.7453], ["N", 0.0865, 0.5106, 0.7404], ["Hf", 0.7674, 0.9219, 0.7618], ["Hf", 0.4962, 0.6617, 0.9322], ["O", 0.3894, 0.5585, 0.7842], ["Hf", 0.662, 0.1612, 0.6999], ["Hf", 0.6379, 0.0428, 0.8193], ["O", 0.5562, 0.3826, 0.8357], ["O", 0.3191, 0.1561, 0.673], ["Zn", 0.2522, 0.4582, 0.8701], ["N", 0.774, 0.6957, 0.8451], ["N", 0.1186, 0.9027, 0.845], ["O", 0.7965, 0.128, 0.7306], ["O", 0.2679, 0.8142, 0.8853], ["N", 0.4947, 0.0573, 0.7315], ["N", 0.4269, 0.5408, 0.8438], ["Hf", 0.5602, 0.5821, 0.7554], ["O", 0.0711, 0.5171, 0.9183], ["O", 0.8103, 0.2244, 0.8389], ["Hf", 0.7114, 0.3453, 0.847], ["O", 0.0184, 0.3562, 0.7879], ["O", 0.0763, 0.3615, 0.8459], ["O", 0.1352, 0.2883, 0.672], ["O", 0.8146, 0.1565, 0.6723], ["O", 0.8453, 0.1541, 0.9602], ["O", 0.493, 0.8542, 0.9144], ["Hf", 0.4259, 0.7126, 0.8192], ["Hf", 0.9183, 0.2119, 0.8757], ["N", 0.12, 0.2308, 0.7282], ["O", 0.6467, 0.8043, 0.6701], ["O", 0.492, 0.1015, 0.9088], ["O", 0.143, 0.8613, 0.6725], ["O", 0.2379, 0.2226, 0.8428], ["N", 0.2841, 0.7871, 0.7165], ["O", 0.3461, 0.6771, 0.9593], ["O", 0.1689, 0.3273, 0.962], ["O", 0.6791, 0.3701, 0.955], ["O", 0.7349, 0.7318, 0.7768], ["Hf", 0.4635, 0.9474, 0.8763], ["O", 0.4065, 0.9115, 0.8287], ["Hf", 0.2415, 0.7014, 0.922], ["Hf", 0.9505, 0.1276, 0.6996], ["Hf", 0.5045, 0.6561, 0.6932], ["O", 0.6568, 0.8431, 0.958], ["O", 0.5096, 0.3917, 0.7763], ["O", 0.3294, 0.6337, 0.6728], ["Zn", 0.864, 0.7061, 0.8021], ["Hf", 0.0275, 0.5106, 0.8181], ["N", 0.2027, 0.2696, 0.7862], ["Hf", 0.2284, 0.8832, 0.8103], ["O", 0.975, 0.5115, 0.6762], ["O", 0.8457, 0.2969, 0.9087], ["O", 0.4977, 0.0258, 0.6728]]}, "definitions": "The barrier for holes is the channel's valence edge less the insulator's, and that for electrons is the insulator's conduction edge less the channel's. By our own rule, the glass's valence edge passes over one filled level for every 20 anions, which in oxides usually puts it 0.2 to 0.7 eV under the highest, and with nitrogen can put it further. Its conduction edge passes over up to as many empty levels that are spread over fewer than ten atoms.", "run_times": ["r²SCAN and HSE06 on the channel's crystal (4 atoms): 11 s on 16 vCPUs (Intel Xeon).", "melt, quench and vibrations of the glass with PET-MAD, 6 runs (109 atoms): 1,835 to 1,954 s each on 4 vCPUs (AMD EPYC).", "r²SCAN relaxation of the glass in the DFT code, 6 runs (109 atoms): 480 to 856 s each on 16 vCPUs (Intel Xeon).", "levels of the glass in the DFT code, once with HSE06 and twice with dielectric-dependent PBE0, 6 runs (109 atoms): 718 to 1,868 s each on 16 vCPUs (Intel Xeon).", "melt and quench of the insulator on the channel with PET-MAD, 10 runs (285 atoms): 658 to 2,030 s each on 16 vCPUs (AMD EPYC, Intel Xeon).", "r²SCAN relaxation of the stack in the DFT code, 10 runs (375 atoms): 601 to 1,968 s each on 16 vCPUs (Intel Xeon)."]}